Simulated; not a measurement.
{"formula": "BiInO3", "space_group": "Pcca", "property": "electric field gradients and quadrupole couplings", "method": {"name": "r²SCAN", "program": "dft", "known_error": "In our tests on 74 crystals, 83 quadrupole couplings of various elements lay typically 10% from the measured ones, and within 25% four times in five, though small ones can be far off."}, "notes": ["The gradients are for atoms at rest. Vzz is the tensor's principal value of largest size. A coupling is the size of eQVzz/h, for the isotope's tabulated quadrupole moment Q (Stone, IAEA, INDC(NDS)-0833, 2021, and for Bi arXiv:2503.19488). A site's number counts its element's sites in the structure's order. The gradients are calculated with harder PAW data than usual, which can change the gradients at elements other than Bi by about a tenth.", "Spin–orbit coupling is left out, which can move the gradients at and beside Bi and In. In our tests it moved some heavy elements' by next to nothing, and Bi's in Bi₂Se₃ by over half.", "The remaining notes are on the crystal's structure and ground state.", "The gap of an oxide of Zn, Cd, In or tetravalent Sn in r²SCAN is often half the real one.", "With spin–orbit coupling a gap in r²SCAN is usually too narrow, so it needn't be nearer the real one than the gap without."], "caution": "Some of these results are doubtful; see the notes after them.", "structure": {"cell": {"a": 5.505, "b": 5.458, "c": 10.388}, "sites": [["Bi", "4d", 0.25, 0, 0.1107], ["In", "4e", 0.25, 0.5, 0.3727], ["O", "4c", 0, 0.3342, 0.25], ["O", "8f", 0.059, 0.2286, 0.9669]], "relaxed_in": "r²SCAN", "starting_structure": "a calculated one from the Alexandria database"}, "values": {"sites": {"Bi": {"Vzz_1e21_V_per_m2": -34.6, "asymmetry": 0.32, "Vzz_axis": "along c", "isotope": "209Bi", "quadrupole_coupling_size_MHz": 353, "highest_NQR_line_MHz": 58.3}, "In": {"Vzz_1e21_V_per_m2": -4.98, "asymmetry": 0.34, "isotope": "115In", "quadrupole_coupling_size_MHz": 92.9, "highest_NQR_line_MHz": 15.3}, "O1": {"Vzz_1e21_V_per_m2": 6.28, "asymmetry": 0.83, "isotope": "17O", "quadrupole_coupling_size_MHz": 3.89, "highest_NQR_line_MHz": 1.06}, "O2": {"Vzz_1e21_V_per_m2": -5.96, "asymmetry": 0.38, "isotope": "17O", "quadrupole_coupling_size_MHz": 3.69, "highest_NQR_line_MHz": 1.08}}}, "ground_state": {"method": "r²SCAN", "program": "dft", "energy_above_hull_meV_per_atom": 70, "magnetic_order": "none"}, "notes_on_the_results": {"notes": ["By Löwdin's projections, Bi's p orbital along the axis of Vzz holds 0.65 electrons, and the two across it 0.51 each on average. These counts move charge from anions to cations, so they compare only between sites with like neighbours, and to about 0.03 electron. In our tests an imbalance of under 0.2 electron followed the gradient poorly.", "Where the asymmetry is near 1, Vzz's sign and axis say little.", "The remaining notes are on the crystal's structure and ground state.", "Another structure of this formula, one from the Materials Project in space group Pna2_1, lies 42 meV per atom below the crystal."]}, "run_times": {"this_property": ["r²SCAN single point with electric field gradients (20 atoms, 144 k-points, 800 eV cutoff): 52 s on 4 vCPUs (AMD EPYC).", "r²SCAN single point (20 atoms, 144 k-points): 25 s on 4 vCPUs (AMD EPYC).", "Together these used 5.1 vCPU-minutes."]}}